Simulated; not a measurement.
{"formula": "LiMnPO4", "space_group": "Cmcm", "property": "surface energy and band edges", "of": {"face": "(0 1 1)", "termination": "Li, with 4 O at 1.02 Å, P at 1.55 Å and 2 Mn at 2.07 Å beneath it as cut"}, "method": {"name": "r²SCAN+U (U = 1.7 eV on Mn) on a slab, with HSE06 for the band edges that are marked so", "program": "dft", "known_error": "Magnets with a gap are untested, and on ten faces of other crystals ionisation energies were on average 0.8 eV too low in r²SCAN and 0.4 eV off in HSE06, and up to 1.7 and 1.1 too low. No slab in those tests had a U."}, "notes": ["The slab was started in the crystal's magnetic order, and no other was tried at the face.", "The band edges are the crystal's own, and leave out the face's states in the gap.", "The moments are sizes, for each element's outermost atoms, however deep those lie. Each is within a sphere whose radius is about 0.4 of its atom's shortest bond, so a change in that bond at the face changes the value by that alone.", "The cut isn't flat, but goes round some atoms.", "The cut breaks 10.3 Mn–O (2.13 to 2.22 Å) and 6.9 Li–O (1.98 Å) bonds per nm², for the two new faces together.", "With a U, the d or f electrons at a face may have several states, and no other was sought.", "The slab is bare and stoichiometric. A learned potential (PET-OMat) chose its cut and starting positions, from which r²SCAN+U relaxed it, with its middle held. A reconstruction may have been missed.", "The remaining notes are on the crystal's structure and ground state.", "In our tests on oxides of divalent Mn or Ni, the gap in r²SCAN with a U was mostly too narrow, by up to 1.8 eV.", "r²SCAN+U can choose the wrong magnetic order, or give one to a crystal that really has none."], "values": {"surface_energy_J_per_m2": 0.75, "ionisation_energy_eV": 5.23, "electron_affinity_eV": 0.87, "ionisation_energy_hse06_eV": 5.93, "electron_affinity_hse06_eV": 0.53, "gap_at_face_eV": 3.65, "empty_surface_states_below_conduction_bottom_eV": 0.71, "tensile_surface_stress_averaged_over_directions_N_per_m": 0.9, "outer_atoms_move_out_from_slab_middle_A": {"Li": -0.23}, "moment_within_spheres_of_topmost_atoms_μB": {"Mn": 4.11}, "their_moment_within_spheres_in_the_crystal_μB": {"Mn": 4.25}}, "structure": {"cell": {"a": 5.59, "b": 8.386, "c": 6.227}, "sites": [["Li", "4c", 0, 0.3354, 0.25], ["Mn", "4a", 0, 0, 0], ["P", "4c", 0, 0.6459, 0.25], ["O", "8f", 0, 0.2521, 0.5473], ["O", "8g", 0.2214, 0.5316, 0.25]], "relaxed_in": "r²SCAN+U (U = 1.7 eV on Mn)", "starting_structure": "a calculated one from the Materials Cloud three-dimensional crystals database, as copied in the data set Massive Atomic Diversity", "slab": {"atoms": 112, "thickness_A": 20.0, "surface_cell": {"a": 5.59, "b": 10.45, "gamma": 90.0}}}, "ground_state": {"method": "r²SCAN+U", "program": "dft", "energy_above_hull_meV_per_atom": 17, "magnetic_order": "antiferromagnetic"}, "notes_on_the_results": {"notes": ["The remaining notes are on the crystal's structure and ground state.", "The crystal lies 17 meV per atom above another structure of this formula, a measured one (COD 9011037) in space group Pnma."]}, "run_times": {"this_property": ["The learned potential PET-OMat, first guess at the structure, which DFT may not use (14 atoms): 10 s on 4 vCPUs (AMD EPYC).", "The learned potential PET-OMat, screening and relaxations of candidate slabs, 5 runs: from 1.9 min (at most 96 atoms, 1 face) to 8.8 min (at most 200 atoms, 1 face) on 16 vCPUs, summing to 23 min.", "r²SCAN+U relaxation in a fixed cell, 6 runs (spin-polarised, cell with vacuum): from 21 s (42 atoms, 9 k-points, 4 steps) to 95 s (84 atoms, 8 k-points, 7 steps) on 16 vCPUs (AMD EPYC), summing to 5.5 min.", "r²SCAN+U single point, 10 runs (spin-polarised): from 13 s (28 atoms, 48 k-points) to 77 s (112 atoms, 8 k-points, cell with vacuum) on 16 vCPUs (AMD EPYC), summing to 5.6 min.", "r²SCAN+U single point, 2 runs (14 atoms, spin-polarised): 20 s (80 k-points) and 23 s (96 k-points) on 4 vCPUs (AMD EPYC).", "r²SCAN+U single point with band energies, 3 runs (spin-polarised, cell with vacuum): from 85 s (70 atoms, 16 k-points, bands at 22 k-points) to 2.5 min (112 atoms, 8 k-points, bands at 18 k-points) on 16 vCPUs (AMD EPYC), summing to 5.6 min.", "r²SCAN+U single point with band energies, 2 runs (14 atoms, bands at 1 k-point, spin-polarised): 8 s (45 k-points) and 10 s (48 k-points) on 4 vCPUs (AMD EPYC).", "HSE06 single point with band energies (14 atoms, 45 k-points, bands at 3 k-points, spin-polarised): 22 s on 16 vCPUs (AMD EPYC).", "HSE06 single point, 3 runs (6 k-points, spin-polarised, cell with vacuum): from 85 s (42 atoms) to 4.1 min (70 atoms) on 16 vCPUs (AMD EPYC), summing to 7.5 min.", "Together these used 13 vCPU-hours.", "These runs were for 3 cuts of its faces together."]}}